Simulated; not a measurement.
{"formula": "Zn3MnF8", "space_group": "Cm", "property": "magnetic ground state among collinear orders", "method": {"name": "r²SCAN+U (U = 1.7 eV on Mn)", "program": "dft", "known_error": "On oxides and halides with a U in our tests, it told rightly whether a magnet has a net moment or is an antiferromagnet in 158 of 184, missed measured ordered moments by 0.3 μB on average, and gave an order to 10 of 11 that really have none. Its competing phases and elements may have used one too. Put on one zero, their energies agreed within 0.13 meV per atom in nine of ten, but about one magnetic run in fifty ended in another state."}, "notes": ["The moments are spins alone, and a site's is that within a sphere whose radius is about 0.4 of its atom's shortest bond.", "A label such as F4 counts that element's sites, in the structure's order.", "In our tests on five chlorides and bromides, the gap in r²SCAN with a U was up to 1.5 eV too narrow. We have tested no fluoride, whose gap may be several eV too narrow."], "caution": "Some of these results are doubtful; see the notes after them.", "values": {"magnetic_order": "antiferromagnetic", "kind_of_order_is_decided_in_this_method": true, "net_moment_μB_per_formula_unit": 0.0, "site_moments_μB": {"Mn": [4.1, -4.1], "F4": [0.04, -0.04]}, "list_of_orders": [{"order": "the ground state's order (spins opposed in all of the Mn–Mn pairs at 3.98 Å, none at 6.71 Å and half at 6.73 Å)", "energy_meV_per_magnetic_atom": -6.7}, {"order": "spins opposed in all of the Mn–Mn pairs at 3.98 Å, all at 6.71 Å and half at 6.73 Å", "energy_meV_per_magnetic_atom": -6.7}, {"order": "parallel spins", "energy_meV_per_magnetic_atom": 0}, {"order": "spins opposed in none of the Mn–Mn pairs at 3.98 Å, none at 6.71 Å and all at 6.73 Å", "energy_meV_per_magnetic_atom": 0.0}]}, "structure": {"cell": {"a": 12.852, "b": 3.978, "c": 6.709, "beta": 104.51}, "sites": [["Zn", "2a", 0, 0, 0], ["Zn", "2a", 0.1059, 0, 0.5871], ["Zn", "2a", 0.2987, 0, 0.985], ["Mn", "2a", 0.4053, 0, 0.569], ["F", "2a", 0.0502, 0, 0.2924], ["F", "2a", 0.1366, 0, 0.9122], ["F", "2a", 0.264, 0, 0.6688], ["F", "2a", 0.3263, 0, 0.2761], ["F", "2a", 0.464, 0, 0.9376], ["F", "2a", 0.5753, 0, 0.5931], ["F", "2a", 0.8373, 0, 0.9783], ["F", "2a", 0.9462, 0, 0.6495]], "relaxed_in": "r²SCAN+U (U = 1.7 eV on Mn)", "starting_structure": "a calculated one from the Alexandria database"}, "ground_state": {"method": "r²SCAN+U", "program": "dft", "energy_above_hull_meV_per_atom": 69}, "notes_on_the_results": {"notes": ["By their coarse meshes of k-points, the list's energies can be several meV off.", "Spins are opposed in all of the Mn–Mn pairs at 3.98 Å. The spins form alternating (110) layers, 3.8 Å apart. The pairs that F bridges at over 140° are Mn–F–Mn at 3.98 Å (144°), all opposed.", "This is the lowest state found from six collinear starts. The list's distances and energies, per Mn, are from rougher runs with fewer k-points, on the structure relaxed from parallel spins. With the full k-points, and relaxed only where that promised a gain, this state lies 6.7 meV per Mn below parallel spins. Relaxing this order promised next to no gain, so its structure is the one to which the parallel start relaxed. The list leaves out further states, from 0.0 up."]}}